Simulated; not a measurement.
{"formula": "YZr2", "space_group": "Cmcm", "property": "relaxed structure and formation energy", "method": {"name": "r²SCAN", "program": "dft", "known_error": "On alloys and other crystals with few anions or none in our tests, it missed measured formation enthalpies by 0.05 eV per atom and volumes by 1.5% on average. Its competing phases and elements may have used any of our builds. Put on one zero, their energies agreed within 0.13 meV per atom in nine of ten, but about one magnetic run in fifty ended in another state."}, "notes": ["A learned potential took the relaxation's first steps, and DFT finished it. No distortion of lower symmetry was looked for, except any that an order of spins or orbitals brings, so the crystal may be unstable against one.", "The hull is built from a list of measured and predicted phases of these elements, in the same method. Most of those were relaxed by a learned potential and then loosely by DFT, which in a few left the potential's cell as it was.", "In our tests the cohesive energies of 22 transition metals missed by 0.4 eV per atom on average, and a compound carries its elements' errors in proportion.", "The states at the Fermi level are averaged over about 0.1 eV.", "A label such as Zr1 counts that element's sites, in the structure's order.", "The formation energy is relative to hcp Y (ferromagnetic in r²SCAN, unlike the real metal; the moments lower that metal by about 40 meV per Y atom) and ω-Zr (lower in r²SCAN than its usual form)."], "values": {"formation_energy_eV_per_atom": 0.093, "energy_above_hull_meV_per_atom": 93, "cohesive_energy_eV_per_atom": 5.07, "band_gap_eV": 0.0, "states_at_fermi_level_per_eV_per_atom": 1.09, "unenhanced_sommerfeld_coefficient_mJ_per_K2_per_mol_of_atoms": 2.57, "density_g_per_cm3": 5.75, "volume_Å3_per_atom": 26.11, "magnetic_order": "none", "dimensions_of_bonding": 3, "is_polar": false, "nearest_neighbours_Å": {"Zr–Zr": 3.19, "Y–Zr": 3.31}, "neighbours": {"Y": "6 Zr (2 at 3.31, 2 at 3.37 and 2 at 3.63 Å) and 6 Y (2 at 3.35 and 4 at 3.36 Å) [anticuboctahedron]", "Zr1": "10 Zr at 3.19 to 3.35 Å and 2 Y at 3.37 Å [anticuboctahedron]", "Zr2": "8 Zr (2 at 3.20, 4 at 3.26 and 2 at 3.35 Å) and 4 Y (2 at 3.31 and 2 at 3.63 Å) [anticuboctahedron]"}, "lowest_mixture_of_other_formulas": [{"formula": "Zr", "share_of_atoms": 0.667}, {"formula": "Y", "share_of_atoms": 0.333}], "energy_above_that_mixture_meV_per_atom": 93}, "structure": {"cell": {"a": 3.349, "b": 17.73, "c": 5.276}, "sites": [["Y", "4c", 0, 0.2156, 0.25], ["Zr", "4c", 0, 0.5508, 0.25], ["Zr", "4c", 0, 0.8973, 0.25]], "relaxed_in": "r²SCAN", "before_relaxation": {"source": "a calculated one from the Alexandria database", "space_group": "Cmcm", "cell": {"a": 3.334, "b": 17.577, "c": 5.295}, "sites": [["Y", "4c", 0, 0.2163, 0.25], ["Zr", "4c", 0, 0.551, 0.25], ["Zr", "4c", 0, 0.8972, 0.25]]}}, "notes_on_the_results": {"notes": ["Another structure of this formula, one from OQMD in space group Cmcm too but with its atoms arranged differently, lies 20 meV per atom below the crystal. That structure has a formation energy of 0.072 eV per atom and 26.2 Å³ per atom, and is listed with 6 atoms in its primitive cell. On its own mesh of k-points, that structure's gap is zero in r²SCAN.", "No lower state came from starting with parallel or opposed spins."]}, "run_times": {"relaxation_and_ground_state": ["The learned potential PET-MAD, first guess at the structure, which DFT may not use (6 atoms): 9 s on 4 vCPUs (Intel Xeon).", "r²SCAN single point, 13 runs (6 atoms): from 14 s (288 k-points, light settings) to 45 s (288 k-points, spin-polarised, light settings) on 4 vCPUs (Intel Xeon), summing to 5.2 min.", "r²SCAN single point, 4 runs (12 atoms, 144 k-points, spin-polarised, light settings): 9 to 24 s each on 16 vCPUs, summing to 64 s.", "r²SCAN relaxation (6 atoms, 288 k-points, 5 steps): 5 s on 16 vCPUs (AMD EPYC).", "r²SCAN single point with band energies (6 atoms, 336 k-points, bands at 239 k-points): 4 s on 16 vCPUs (AMD EPYC).", "Together these used 41 vCPU-minutes."]}}